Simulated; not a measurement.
{"formula": "AgZnF3", "space_group": "Pm-3m", "property": "refractive index and optical absorption", "method": {"name": "r²SCAN by independent particles, moved to HSE06's gap, without excitons, local fields, phonons or spin–orbit coupling", "program": "dft", "known_error": "In our tests on 54 crystals with direct gaps over 1.2 eV, it missed the refractive index measured below the gap by 3% on average, while Abbe numbers were about a quarter too high, and absorption near the edge was often only half the measured."}, "notes": ["The onsets share the error of HSE06's gap. In our tests on 80 compounds of Cu or Ag, HSE06 missed the measured gap by 0.35 eV on average, and was usually too narrow.", "The remaining notes are on the crystal's structure and ground state.", "A real form can lie above another if it is made at high pressure or temperature. DFT can also misrank two forms, as r²SCAN puts rutile above anatase, and hcp Co above bcc.", "r²SCAN puts Cu's and Ag's filled d levels too high, so such a compound's gap is typically 1 to 2 eV too narrow, and can close."], "structure": {"cell": {"a": 3.984}, "sites": [["Ag", "1a", 0, 0, 0], ["Zn", "1b", 0.5, 0.5, 0.5], ["F", "3c", 0, 0.5, 0.5]], "relaxed_in": "r²SCAN", "starting_structure": "a calculated one from the Materials Project"}, "values": {"refractive_index_at_long_wavelengths": 1.63, "electronic_permittivity": 2.65, "refractive_index_at_589_nm": 1.65, "abbe_number": 53, "onset_of_direct_absorption_at_1_per_μm_eV": 4.91, "onset_above_band_gap_eV": 1.09, "onset_of_direct_absorption_at_10_per_μm_eV": 6.15, "direct_absorption_at_589_nm_per_μm": 0, "efficiency_of_an_ideal_solar_cell_0.5_μm_thick_by_direct_absorption_percent": 0.0}, "ground_state": {"method": "r²SCAN", "program": "dft", "energy_above_hull_meV_per_atom": 33, "magnetic_order": "none"}, "notes_on_the_results": {"notes": ["Every transition is moved up by 1.65 eV, which makes the least direct gap 4.57 eV, as in HSE06. The band gap in HSE06 is 3.82 eV, and without phonons nothing is absorbed between the two.", "The transition across r²SCAN's least direct gap, at Γ, is forbidden or nearly so: its Kane energy 2|p|²/m is under 0.01 eV. The first transition at that point whose mean Kane energy is 1 eV or more lies 1.58 eV higher.", "Direct absorption that is under 1 per μm, but can still matter in a thick piece, begins at the least direct gap of 4.57 eV.", "Up to 12 eV, the mean ε₂, smoothed, has peaks of 1.3 at 7.4 eV and 1.9 at 10.3 eV.", "The remaining notes are on the crystal's structure and ground state.", "The crystal lies 33 meV per atom above another structure of this formula, one built by analogy in space group R-3c."]}, "run_times": {"this_property": ["HSE06 single point (5 atoms, 128 k-points): 6 s on 16 vCPUs (Intel Xeon).", "r²SCAN single point with independent-particle optics, 2 runs (5 atoms, 256 k-points): 3 s (1 k-point for the optics, 9 empty bands) and 9 s (15 empty bands) on 4 vCPUs (AMD EPYC).", "Together these used 2.4 vCPU-minutes."]}}